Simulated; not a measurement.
{"formula": "RbBa4Sb3O", "space_group": "I4/mcm", "property": "relaxed structure and formation energy", "method": {"name": "r²SCAN+rVV10", "program": "dft", "known_error": "On compounds with a large volume per atom in our tests, it missed measured formation enthalpies by 0.06 eV per atom and volumes by 1.7% on average. Its competing phases and elements may have used one too. Put on one zero, their energies agreed within 0.13 meV per atom in nine of ten, but about one magnetic run in fifty ended in another state."}, "notes": ["A learned potential took the relaxation's first steps, and DFT finished it. No distortion of lower symmetry was looked for, except any that an order of spins or orbitals brings, so the crystal may be unstable against one.", "The values with spin–orbit coupling rest on a further run, with no atom moved. All the others leave it out.", "The hull is built from a list of measured and predicted phases of these elements, in the same method. Most of those were relaxed by a learned potential and then loosely by DFT, which in a few left the potential's cell as it was.", "A label such as Sb1 counts that element's sites, in the structure's order.", "The formation energy is relative to bcc Rb, bcc Ba, rhombohedral Sb and O₂ molecules.", "Our list of phases has no other structure of this formula, so none was compared.", "Without spin–orbit coupling, a narrow gap in r²SCAN+rVV10 of a compound of Sb, Te, Hg or Tl can be too wide as well as too narrow."], "structure": {"cell": {"a": 8.954, "c": 16.461}, "sites": [["Rb", "4c", 0, 0, 0], ["Ba", "16l", 0.1577, 0.6577, 0.1549], ["Sb", "4a", 0, 0, 0.25], ["Sb", "8h", 0.3863, 0.8863, 0], ["O", "4b", 0, 0.5, 0.25]], "relaxed_in": "r²SCAN+rVV10", "before_relaxation": {"source": "a calculated one from the Materials Project", "space_group": "I4/mcm", "cell": {"a": 9.069, "c": 16.771}, "sites": [["Rb", "4c", 0, 0, 0], ["Ba", "16l", 0.1569, 0.6569, 0.1544], ["Sb", "4a", 0, 0, 0.25], ["Sb", "8h", 0.3864, 0.8864, 0], ["O", "4b", 0, 0.5, 0.25]]}}, "values": {"formation_energy_eV_per_atom": -1.566, "energy_above_hull_meV_per_atom": 0, "cohesive_energy_eV_per_atom": 3.9, "band_gap_eV": 1.17, "gap_is_direct": false, "least_direct_gap_eV": 1.27, "density_g_per_cm3": 5.11, "volume_Å3_per_atom": 36.66, "magnetic_order": "none", "formation_energy_with_spin_orbit_eV_per_atom": -1.568, "band_gap_with_spin_orbit_eV": 1.14, "least_direct_gap_with_spin_orbit_eV": 1.24, "dimensions_of_bonding": 3, "is_polar": false, "nearest_neighbours_Å": {"Ba–O": 2.54, "Sb–Sb": 2.88, "Ba–Sb": 3.54, "Rb–Sb": 3.61}, "neighbours": {"Rb": "6 Sb (4 at 3.61 and 2 at 4.12 Å) and 8 Ba at 4.23 Å", "Ba": "1 O at 2.54 Å, 5 Sb (2 at 3.54, 2 at 3.72 and 1 at 3.86 Å), 4 Ba (1 at 3.91, 1 at 3.99 and 2 at 4.22 Å) and 2 Rb at 4.23 Å", "Sb1": "8 Ba at 3.72 Å and 2 Rb at 4.12 Å", "Sb2": "1 Sb at 2.88 Å, 4 Ba at 3.54 Å and 2 Rb at 3.61 Å [2 more Ba at 3.86 Å]", "O": "4 Ba at 2.54 Å [OBa₄ tetrahedron, angles 104 to 112°]"}, "lowest_mixture_of_other_formulas": [{"formula": "Ba4Sb2O", "space_group": "I4mm", "share_of_atoms": 0.778, "formation_energy_eV_per_atom": -1.814, "structure_is_by_analogy": true}, {"formula": "RbSb", "space_group": "P2_1/c", "share_of_atoms": 0.222, "formation_energy_eV_per_atom": -0.569}], "energy_above_that_mixture_meV_per_atom": -29}, "notes_on_the_results": {"notes": ["The relaxed crystal is itself among the listed phases, one from the Materials Project, and the Materials Project or the COD lists a sample in its space group.", "No moments survive from a start with parallel spins.", "The band gap is indirect, from the zone-boundary point k = (0.5, 0.5, 0) to a point near k = (0.3, 0.3, 0). At their nearest, the two edges' k-points lie 0.20 Å⁻¹ apart. The least direct gap lies at a point near k = (0.31, 0.31, 0). Here k is in the reciprocal axes of the conventional cell."]}, "run_times": {"relaxation_and_ground_state": ["r²SCAN+rVV10 single point, 2 runs (18 atoms, 16 k-points): 15 s and 29 s (spin-polarised) on 4 vCPUs (AMD EPYC).", "r²SCAN+rVV10 relaxation, 2 runs (18 atoms): 9 s (75 k-points, 2 steps) and 14 s (16 k-points, 6 steps) on 16 vCPUs (AMD EPYC).", "r²SCAN+rVV10 single point with band energies, 3 runs (18 atoms, 16 k-points): from 13 s (bands at 32 k-points) to 13 s (bands at 35 k-points) on 16 vCPUs (AMD EPYC), summing to 39 s.", "r²SCAN+rVV10+SOC single point with band energies (18 atoms, 16 k-points, bands at 12 k-points): 24 s on 16 vCPUs (AMD EPYC).", "Together these used 26 vCPU-minutes."]}}